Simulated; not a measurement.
{"formula": "CrH2", "space_group": "I4/mmm", "property": "orbital make-up of the electronic states", "method": {"name": "r²SCAN, with Löwdin's projections of the states", "program": "our DFT code", "known_error": "In our tests on 61 crystals, our DFT code and VASP agreed within 0.05 eV on a centre and 1 point on a share nine times in ten, but another choice of orbitals often changes a share by 10 to 60% of itself, and typically moves a centre by 0.1 eV, or by 0.3 for an early metal's d and 0.7 for a metal's p."}, "notes": ["Our DFT code projects the states on free atoms' orbitals, made orthogonal by Löwdin's method, and our own script averages over energy, so counts and shares are approximate.", "A shell's centre is the mean energy of the middle 80% of its filled states, over all its element's atoms, and its marks are the means around their 10% and 90% points. Its count includes its share of the bonds, so a formally empty shell has one too.", "Energies are from the Fermi level, and states are counted down to −12 eV, or −17 for Cr 3d. A shell may have gaps between its marks, so its centre is a mean and needn't be a level. Weight in a distant band can pull a mark far out, and the centre too.", "Densities of states are of both spins, and are converged to about 5%, except beside narrow peaks and in dips. Those at the Fermi level are averaged over about 0.1 eV, so beside a steep edge they take in its tail.", "The rest of the states lies in shells that aren't named, such as most elements' outer s, or in no orbital, as between the atoms. Most metals' empty p shells aren't projected on, so their neighbours' counts and shares take in part of that weight.", "The remaining notes are on the crystal's structure and ground state.", "r²SCAN can give a metal moments that are too large, or that the real one lacks, and can choose the wrong order."], "caution": "The crystal's structure or ground state is in some doubt; see the notes after the results.", "values": {"filled_shells": {"Cr 3d": {"electrons_per_atom": 5.1, "centre_eV": -2.65, "lower_mark_eV": -6.6, "upper_mark_eV": -0.6}, "H 1s": {"electrons_per_atom": 1.2, "centre_eV": -6.91, "lower_mark_eV": -9.5, "upper_mark_eV": -4.2}}, "states_at_the_fermi_level_per_eV_per_atom": 0.18, "mean_states_per_eV_per_atom_in_ranges_from_the_fermi_level": {"−1.5 to 0 eV": 0.37, "−0.3 to 0 eV": 0.11, "0 to 0.3 eV": 0.25, "0 to 1.5 eV": 0.33}, "shares_at_the_fermi_level_percent": {"Cr 3d": 86, "H 1s": 8, "the rest": 5}, "states_at_the_fermi_level_per_eV_per_atom_of_its_element": {"Cr 3d": 0.48, "H 1s": 0.023}}, "structure": {"cell": {"a": 3.12, "c": 4.142}, "sites": [["Cr", "2a", 0, 0, 0], ["H", "4d", 0, 0.5, 0.25]], "relaxed_in": "r²SCAN", "starting_structure": "a calculated one from the Materials Project"}, "ground_state": {"method": "r²SCAN", "program": "our DFT code", "energy_above_hull_meV_per_atom": 0, "magnetic_order": "antiferromagnetic"}, "notes_on_the_results": {"notes": ["Within 1.5 eV of the Fermi level the density of states, per eV and atom and averaged over about 0.1 eV, is highest (0.98) at −0.60 eV. It stays above half of that from −0.78 to −0.43 eV. Within 1.5 eV of the Fermi level it is lowest (0.086) at −0.20 eV.", "The remaining notes are on the crystal's structure and ground state.", "The crystal's relaxation began in space group Fm-3m with 3 atoms in the primitive cell, and didn't keep that symmetry.", "Against the structure on which the magnetic orders were first compared, the lowest one's relaxation strains the crystal by up to 4.6%."]}, "run_times": {"this_property": ["Our DFT code, r²SCAN single point with density of states (6 atoms, 1,089 k-points, 7,056-point k-mesh for the density of states, spin-polarised): 6 s on 16 vCPUs (AMD EPYC)."]}}